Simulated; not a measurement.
{"formula": "RaFeTeO6", "space_group": "P312", "property": "electric field gradients and quadrupole couplings", "method": {"name": "r²SCAN+U (U = 2.5 eV on Fe)", "program": "dft", "known_error": "In our tests on 74 crystals, none a known magnet or with a U, 83 quadrupole couplings lay typically 10% from the measured ones, but small ones can be far off, and in four salts with nearly degenerate d orbitals Fe's Mössbauer splittings were mostly 1.6 to 3 times too large."}, "notes": ["The gradients are for atoms at rest. Vzz is the tensor's principal value of largest size. A coupling is the size of eQVzz/h, for the isotope's tabulated quadrupole moment Q (Stone, IAEA, INDC(NDS)-0833, 2021).", "Spin–orbit coupling is left out, which can move the gradients at and beside Te. In our tests it moved some heavy elements' by next to nothing, and Bi's in Bi₂Se₃ by over half.", "We haven't compared a gradient at Ra with measurement, so the known error doesn't cover it.", "The remaining notes are on the crystal's structure and ground state.", "Nearly all the compounds of Ra from which the hull is built are copies of like elements' compounds, so a missing competing phase is likelier than usual.", "In our tests on oxides, the gap in r²SCAN with a U missed measured ones by 0.5 eV on average, and was about as often too wide as too narrow.", "r²SCAN+U can choose the wrong magnetic order, or give one to a crystal that really has none."], "caution": "The crystal's structure or ground state is in some doubt; see the notes after the results.", "values": {"sites": {"Ra": {"Vzz_1e21_V_per_m2": -31.7, "asymmetry": 0.17}, "Fe": {"Vzz_1e21_V_per_m2": 1.36, "asymmetry": 0.61}, "Te": {"Vzz_1e21_V_per_m2": -5.68, "asymmetry": 0.8}, "O": {"Vzz_1e21_V_per_m2": 10.2, "asymmetry": 0.36, "isotope": "17O", "quadrupole_coupling_size_MHz": 6.32, "highest_NQR_line_MHz": 1.85}}}, "structure": {"cell": {"a": 5.2, "c": 5.965}, "sites": [["Ra", "1a", 0, 0, 0], ["Fe", "1d", "1/3", "2/3", 0.5], ["Te", "1f", "2/3", "1/3", 0.5], ["O", "6l", -0.0038, 0.3892, 0.6843]], "relaxed_in": "r²SCAN+U (U = 2.5 eV on Fe)", "starting_structure": "a guess, made by putting other elements into another crystal's structure, with its cell estimated from like compounds, by learned potentials and a fit to DFT's volumes"}, "ground_state": {"method": "r²SCAN+U", "program": "dft", "energy_above_hull_meV_per_atom": 12, "magnetic_order": "ferromagnetic", "kind_of_order_is_decided_in_this_method": false}, "notes_on_the_results": {"notes": ["By Löwdin's projections, O's p orbital along the axis of Vzz holds 1.50 electrons, and the two across it 1.78 each on average. These counts move charge from anions to cations, so they compare only between sites with like neighbours, and to about 0.03 electron. In our tests such counts followed large changes of a gradient, but not always those of about 10%.", "The gradients are those of the magnetic state, whose order, uneven filling of the orbitals or slight distortion can give a site a gradient or an asymmetry that the structure's symmetry forbids. Where it makes a site's atoms differ, the largest is given. Vzz runs from ±9.1 to 10.2 at O. An NQR line leaves out the hyperfine field of that order, which would split it.", "The remaining notes are on the crystal's structure and ground state.", "The magnetic order is undecided, since the lowest states are too close to rank with confidence.", "A distortion to a lower symmetry strains the crystal by up to 2.5% and shifts atoms by up to 0.09 Å, which is averaged out in the structure that is given.", "The electrons with a U may settle in several states, and this is the lowest that a search found in this cell."]}, "run_times": {"this_property": ["r²SCAN+U single point with electric field gradients (9 atoms, 294 k-points, spin-polarised): 23 s on 16 vCPUs (Intel Xeon).", "r²SCAN+U single point (9 atoms, 294 k-points, spin-polarised): 39 s on 16 vCPUs (Intel Xeon).", "Together these used 17 vCPU-minutes."]}}